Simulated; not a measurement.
{"material": "amorphous Al₃O₃N", "defect": "interstitial N", "method": "These results are calculated by density functional theory, in the hybrid HSE06 unless a key names another functional. The film is modelled by 6 periodic cells, with no surface, which were chosen from 12 for a low energy and a wide gap. First the learned potential PET-MAD-S 1.6 quenched them from the melt at about 60 K/ps, with springs to keep hot anions from pairing. r²SCAN then aged each by keeping whichever of over 100 local disturbances lowered it, and r²SCAN+rVV10 relaxed it to zero stress. Plain r²SCAN then relaxed its atoms once more. Each site is a random hollow of a cell. The film only relaxes about the defect, and isn't melted or annealed with it. The search can move the defect by a bond or more, and to another place at each charge. Our plane-wave PAW DFT code relaxed each charge at fixed volume and spin, first in r²SCAN (500 eV) from distorted starts and from the neighbouring charges' structures, and then in HSE06 (450 eV) from the best of those, at the k-point (¼, ¼, ¼), with Γ too for the band edges. Spin–orbit coupling and zero-point motion are left out. Charged cells have Kumagai and Oba's correction, and vertical levels that of Gake et al., both in our own code, with the film's dielectric constants from perturbation theory in r²SCAN, at Γ in one to three of its cells.", "known_error": "In our tests, mostly on vacancies, H and main-group guests in oxides and nitrides, a site's thermodynamic level in HSE06 moved by 0.05 eV in VASP at the same structures (root mean square), by 0.2 in a cell four times as large, and by 0.2 with 60% more starts, which moved a mean of six sites by 0.1. Most hardly moved, and a few by 1 eV or more. Those starts moved HSE06's vertical levels by 0.4 eV, and formation energies in both HSE06 and r²SCAN by 0.2, apart from two sites in Si₃N₄. Where we compared them, HSE06's gaps of such cells lay from about 1.5 eV under measured ones (SiO₂ and AlN) to about 1 over (Nb₂O₅), so whether a level near an edge is in a real film's gap isn't settled.", "check_against_measurements": "We found no measured level of an identified defect in an amorphous nitride. In HSE06, eleven vertical levels in amorphous oxides were 0.9 eV from measured absorption, photoemission and detrapping energies (root mean square), which misses our bar of 0.6, though an absorption also has the attraction that these leave out. The error in a change was 1.2 eV, against 2.1 for predicting none. HSE06's thermodynamic levels in two silicate glasses failed against redox potentials in melts: under 80% of pairs were in order, and changes were worse than predicting none. A melt compensates each charge and these cells don't, and the errors follow the defect's charge, by about 1 eV for each unit.", "definitions": "A level is the Fermi level at which two relaxed charges are equal in energy, whatever barrier lies between them. A vertical level keeps the atoms of its first charge, and has no attraction between electron and hole. Each method's edges are its own highest filled and lowest empty levels of the same cell with nothing added. They can be tail states, and they and the film's own traps can lie on the miscoordinated atoms that a fast quench leaves. U is the level at which a charge gains an electron less that at which it loses one. It is given only at sites where every carrier is on or beside the defect, so its mean needn't be the difference of the mean levels. A carrier counts as spread if under about half of it lies in a sphere of 15 atoms' volume. So small a cell can't hold a shallow, hydrogen-like state. A state with no unpaired electron is spin-restricted. Each method has its own state of each charge, which is the lowest that it found, except that one with a spread carrier has to be 0.7 eV lower to count, and one with a carrier trapped elsewhere 0.5 eV. Charges that weren't tried can be lower, as the film itself can trap further carriers. A bond is any contact within 0.45 Å of the covalent radii's sum that no third atom bridges at over 80°. Formation energies have the Fermi level at the method's own valence edge, and exchange atoms with N₂ molecules. They leave out what the glass itself gained, where undoing the defect shows a gain. An atom's spin or share is that in its Voronoi cell.", "charges_tried": ["+1", "0", "−1", "−2", "−3"], "site": "6 of 6", "place_angstrom": [7.57, 1.47, 1.81], "the_host_cells_atoms_by_number_of_bonds_in_r2scan": {"Al": {"4": 30, "5": 16, "6": 2}, "N": {"3": 3, "4": 13}, "O": {"3": 41, "4": 7}}, "structure_before_relaxing_made_from_the_r2scan_host": {"lattice_angstrom": [[10.571, -0.073, -0.04], [-0.075, 10.86, 0.079], [-0.041, 0.079, 10.579]], "positions_angstrom": {"Al1": [8.94, 5.71, 9.36], "Al2": [2.01, 1.91, 4.9], "Al3": [0.2, 10.23, 4.51], "Al4": [6.07, 4.54, 8.64], "Al5": [5.34, 1.67, 9.8], "Al6": [-0.13, 4.74, 6.77], "Al7": [8.74, 5.24, 4.25], "Al8": [7.99, 3.13, 10.71], "Al9": [10.03, 6.71, 1.65], "Al10": [9.63, 2.26, 4.95], "Al11": [1.57, 8.31, 3.0], "Al12": [0.08, 1.65, 10.36], "Al13": [0.91, 4.6, 4.06], "Al14": [5.03, 9.9, 1.09], "Al15": [8.02, 10.0, 6.24], "Al16": [2.28, 0.01, 1.42], "Al17": [7.71, 8.81, 0.85], "Al18": [6.19, 1.69, 6.81], "Al19": [2.73, 2.69, -0.15], "Al20": [0.58, 1.85, 7.75], "Al21": [6.01, 4.5, 5.49], "Al22": [3.66, 4.23, 3.68], "Al23": [4.29, 7.11, 2.81], "Al24": [0.39, 4.37, 10.06], "Al25": [3.97, 7.96, 8.19], "Al26": [6.89, 2.9, 3.47], "Al27": [0.96, 7.15, 8.51], "Al28": [0.68, 9.63, 7.32], "Al29": [5.46, 6.88, 0.22], "Al30": [6.91, 6.31, 2.73], "Al31": [8.07, 0.53, 8.9], "Al32": [3.58, 2.64, 7.57], "Al33": [5.37, 4.1, 1.15], "Al34": [3.34, 5.34, 9.46], "Al35": [7.77, 6.62, 6.83], "Al36": [6.03, 8.68, 5.1], "Al37": [4.52, 1.37, 3.05], "Al38": [3.59, 10.78, 6.03], "Al39": [0.26, 7.02, 5.55], "Al40": [7.05, 8.45, 8.53], "Al41": [7.52, 11.0, 3.33], "Al42": [3.05, -0.09, 9.0], "Al43": [10.13, 9.89, 1.95], "Al44": [3.09, 5.43, 6.42], "Al45": [9.74, 9.33, 10.04], "Al46": [2.92, 8.38, 5.62], "Al47": [2.58, 8.2, 10.83], "Al48": [1.9, 5.64, 1.59], "N49": [0.14, 8.69, 8.81], "N50": [0.01, 5.43, 8.49], "N51": [9.47, 8.42, 1.13], "N52": [4.31, 8.11, 1.16], "N53": [7.45, 0.49, 7.2], "N54": [2.71, 7.12, 9.28], "N55": [7.9, 9.62, 9.66], "N56": [7.01, 4.77, 4.01], "N57": [1.32, 5.42, 5.65], "N58": [7.09, 8.33, 6.63], "N59": [5.13, 5.26, 10.09], "N60": [9.25, 6.0, 5.9], "N61": [1.43, 7.4, 1.42], "N62": [3.48, 4.44, 7.88], "N63": [2.2, 4.49, 0.18], "N64": [1.21, 10.09, 2.79], "O65": [1.08, 2.79, 9.23], "O66": [9.74, 1.16, 8.77], "O67": [9.87, 5.59, 0.27], "O68": [1.92, 9.99, 5.71], "O69": [6.73, 9.95, 1.81], "O70": [4.72, 3.17, 2.85], "O71": [8.3, 1.82, 3.95], "O72": [3.13, 5.62, 2.83], "O73": [9.85, 9.91, 6.1], "O74": [6.52, 5.28, 7.01], "O75": [3.47, 1.07, 4.45], "O76": [7.2, 1.65, 10.07], "O77": [4.47, 1.2, 6.82], "O78": [6.24, 2.77, 5.45], "O79": [7.74, 4.36, 9.42], "O80": [10.08, 2.88, 6.63], "O81": [7.02, 7.21, 0.99], "O82": [1.45, 0.26, 8.03], "O83": [3.75, 7.12, 6.61], "O84": [4.87, 10.8, 10.08], "O85": [4.46, 9.4, 5.41], "O86": [5.84, 7.48, 3.78], "O87": [4.27, 4.78, 5.21], "O88": [4.53, 2.68, 0.38], "O89": [7.04, 3.47, 1.54], "O90": [7.08, 10.03, 4.72], "O91": [3.51, 9.62, 7.82], "O92": [3.01, 7.87, 3.92], "O93": [5.48, 7.89, 9.13], "O94": [0.49, 5.39, 2.6], "O95": [2.13, 3.34, 3.87], "O96": [10.22, -0.06, 0.38], "O97": [9.8, 2.95, 0.26], "O98": [0.29, 8.17, 4.24], "O99": [2.08, 2.31, 6.61], "O100": [2.36, 9.97, 10.57], "O101": [8.01, 6.91, 8.58], "O102": [8.71, 6.39, 2.9], "O103": [9.22, 10.39, 3.33], "O104": [3.4, 1.7, 9.1], "O105": [0.41, 1.23, 4.7], "O106": [5.68, 2.77, 8.27], "O107": [5.38, 5.71, 2.01], "O108": [9.87, 3.87, 4.27], "O109": [1.27, 7.86, 6.74], "O110": [6.21, 1.24, 3.05], "O111": [3.98, 0.13, 1.93], "O112": [1.74, 1.57, 0.8], "N113": [7.57, 1.47, 1.81]}}, "gap_in_hse06_ev": 3.96, "gap_in_r2scan_ev": 3.12, "levels": [{"charges": "+1/0", "above_valence_edge_in_hse06_ev": 0.82, "below_conduction_edge_in_hse06_ev": 3.15, "above_valence_edge_in_r2scan_ev": 0.15}, {"charges": "0/−1", "above_valence_edge_in_hse06_ev": 2.02, "below_conduction_edge_in_hse06_ev": 1.94, "above_valence_edge_in_r2scan_ev": 1.3}, {"charges": "−1/−2", "above_valence_edge_in_hse06_ev": 2.14, "below_conduction_edge_in_hse06_ev": 1.82, "above_valence_edge_in_r2scan_ev": 1.28}, {"charges": "−2/−3", "above_valence_edge_in_hse06_ev": 2.56, "below_conduction_edge_in_hse06_ev": 1.4, "above_valence_edge_in_r2scan_ev": 1.96}], "vertical_levels": [{"from_charge": "+1", "to_charge": "0", "above_valence_edge_in_hse06_ev": 3.23, "below_conduction_edge_in_hse06_ev": 0.74}, {"from_charge": "0", "to_charge": "−1", "above_valence_edge_in_hse06_ev": 3.45, "below_conduction_edge_in_hse06_ev": 0.51}, {"from_charge": "−1", "to_charge": "0", "above_valence_edge_in_hse06_ev": 0.51, "below_conduction_edge_in_hse06_ev": 3.46}, {"from_charge": "−2", "to_charge": "−3", "above_valence_edge_in_hse06_ev": 4.12, "below_conduction_edge_in_hse06_ev": -0.16, "notes_on_hse06": ["Here it lies within the conduction band."]}, {"from_charge": "−3", "to_charge": "−2", "above_valence_edge_in_hse06_ev": 0.89, "below_conduction_edge_in_hse06_ev": 3.08}], "u_by_charge_in_hse06_ev": {"0": 1.21, "−1": 0.12, "−2": 0.42}, "states_in_hse06": [{"charge": "+1", "unpaired_electrons": 0, "carriers": "on or beside the defect", "lowest_of_the_charges_tried_at_fermi_levels": "below 0.82 eV", "formation_energy_in_hse06_ev": 2.66, "formation_energy_in_r2scan_ev": 3.28, "correction_included_in_hse06_ev": 0.23, "bonds_of_the_added_N": "N at 1.26, Al at 1.84, Al at 1.95 Å", "N_atoms_that_moved_over_1.2_angstrom_and_may_have_moved_the_defect": 1, "new_bonds_between_anions": ["N52–N113 at 1.26 Å"], "other_minima": [{"uncorrected_energy_over_this_in_hse06_ev": 0.01, "unpaired_electrons": 2}, {"uncorrected_energy_over_this_in_hse06_ev": 0.6, "unpaired_electrons": 0}], "unpaired_electrons_tried_in_either_method": [0, 2], "starts": {"HSE06": 3, "r²SCAN": 35}, "largest_force_ev_per_angstrom": 0.045, "relaxed_positions_of_atoms_that_moved_over_0.15_angstrom": {"Al3": [0.3, 10.18, 4.72], "Al5": [5.36, 1.79, 9.71], "Al9": [9.66, 6.59, 1.71], "Al13": [0.98, 4.77, 3.96], "Al14": [4.35, 10.21, 0.66], "Al16": [1.91, 0.1, 1.41], "Al22": [3.61, 4.08, 3.74], "Al23": [4.0, 7.0, 2.92], "Al27": [1.04, 7.0, 8.49], "Al28": [0.8, 9.59, 7.51], "Al29": [5.7, 6.77, 0.13], "Al30": [6.76, 6.29, 2.79], "Al38": [3.59, 10.85, 5.86], "Al41": [7.69, 11.09, 3.43], "Al42": [3.16, 0.05, 8.79], "Al43": [9.85, 9.95, 2.22], "Al45": [9.86, 9.29, 10.21], "Al47": [2.08, 8.36, 10.43], "Al48": [1.98, 5.79, 1.55], "N49": [0.58, 8.63, 9.24], "N51": [9.62, 8.35, 1.26], "N52": [4.96, 8.44, 0.78], "N55": [8.06, 9.56, 9.68], "N61": [2.39, 7.58, 1.54], "N64": [1.1, 10.13, 2.89], "O69": [8.09, 10.42, 1.83], "O72": [2.95, 5.49, 3.03], "O73": [9.93, 9.8, 6.4], "O81": [7.2, 7.07, 1.02], "O84": [4.82, 10.96, 9.72], "O86": [5.68, 7.49, 3.73], "O91": [3.36, 9.46, 7.87], "O92": [2.94, 7.86, 4.08], "O93": [5.6, 7.82, 9.05], "O94": [0.5, 5.78, 2.56], "O96": [10.58, -0.15, 0.47], "O100": [2.58, 10.11, 10.56], "O102": [8.55, 6.4, 3.05], "O103": [9.29, 10.31, 3.9], "O104": [3.32, 1.84, 9.08], "O107": [5.18, 5.82, 1.94], "O108": [9.95, 3.95, 4.15], "O109": [1.19, 7.85, 6.86], "O111": [3.72, 0.29, 1.86], "O112": [1.66, 1.73, 0.85], "N113": [5.92, -1.6, 1.07]}}, {"charge": "0", "unpaired_electrons": 1, "carriers": "on or beside the defect", "lowest_of_the_charges_tried_at_fermi_levels": "above 0.82 eV and below 2.02 eV", "formation_energy_in_hse06_ev": 3.47, "formation_energy_in_r2scan_ev": 3.43, "bonds_of_the_added_N": "N at 1.43, Al at 1.80, Al at 1.93 Å", "N_atoms_that_moved_over_1.2_angstrom_and_may_have_moved_the_defect": 1, "new_bonds_between_anions": ["N52–N113 at 1.43 Å"], "atoms_with_most_spin": [{"atom": "N113", "spin": 0.67}, {"atom": "N52", "spin": 0.21, "from_the_added_atom_angstrom": 1.4, "bonds": "N at 1.43, Al at 1.95, Al at 1.95, Al at 1.97 Å"}], "unpaired_electrons_tried_in_either_method": [1, 3], "starts": {"HSE06": 3, "r²SCAN": 32}, "largest_force_ev_per_angstrom": 0.01, "relaxed_positions_of_atoms_that_moved_over_0.15_angstrom": {"Al3": [0.34, 10.21, 4.66], "Al14": [4.32, 10.06, 0.77], "Al16": [1.91, 0.12, 1.42], "Al17": [7.61, 8.9, 0.98], "Al27": [0.88, 7.01, 8.48], "Al28": [0.71, 9.56, 7.48], "Al29": [5.61, 6.88, 0.12], "Al41": [7.69, 11.1, 3.43], "Al42": [3.14, 0.05, 8.88], "Al43": [9.8, 9.97, 2.16], "Al45": [9.73, 9.31, 10.22], "Al46": [3.03, 8.41, 5.39], "Al47": [1.85, 8.36, 10.38], "N49": [0.42, 8.68, 9.2], "N52": [4.68, 8.2, 1.21], "N62": [3.63, 4.54, 7.86], "O69": [8.02, 10.49, 1.81], "O73": [9.92, 9.89, 6.33], "O81": [7.15, 7.06, 0.94], "O83": [3.62, 7.18, 6.53], "O84": [4.76, 10.94, 9.85], "O92": [3.1, 7.97, 3.71], "O96": [10.53, -0.13, 0.46], "O98": [0.46, 8.09, 4.3], "O100": [2.54, 10.04, 10.59], "O103": [9.34, 10.36, 3.84], "O104": [3.31, 1.84, 9.1], "O105": [0.52, 1.25, 4.83], "O109": [0.96, 7.82, 6.91], "O111": [3.7, 0.31, 1.88], "O112": [1.64, 1.73, 0.84], "N113": [5.81, -1.72, 1.3]}}, {"charge": "−1", "unpaired_electrons": 0, "carriers": "on or beside the defect", "lowest_of_the_charges_tried_at_fermi_levels": "above 2.02 eV and below 2.14 eV", "formation_energy_in_hse06_ev": 5.5, "formation_energy_in_r2scan_ev": 4.73, "correction_included_in_hse06_ev": 0.15, "bonds_of_the_added_N": "N at 1.64, Al at 1.77, Al at 1.85 Å", "N_atoms_that_moved_over_1.2_angstrom_and_may_have_moved_the_defect": 1, "new_bonds_between_anions": ["N52–N113 at 1.64 Å"], "other_minima": [{"uncorrected_energy_over_this_in_hse06_ev": 0.46, "unpaired_electrons": 2}, {"uncorrected_energy_over_this_in_hse06_ev": 0.91, "unpaired_electrons": 2, "carriers": "some trapped elsewhere in the film"}, {"uncorrected_energy_over_this_in_hse06_ev": 1.5, "unpaired_electrons": 0}], "unpaired_electrons_tried_in_either_method": [0, 2], "starts": {"HSE06": 5, "r²SCAN": 30}, "largest_force_ev_per_angstrom": 0.035, "relaxed_positions_of_atoms_that_moved_over_0.15_angstrom": {"Al2": [2.12, 2.02, 4.94], "Al3": [0.36, 10.23, 4.65], "Al4": [5.91, 4.58, 8.59], "Al14": [4.42, 9.98, 0.81], "Al16": [1.97, 0.1, 1.41], "Al17": [7.53, 8.93, 1.02], "Al22": [3.83, 4.34, 3.56], "Al27": [0.86, 7.01, 8.49], "Al28": [0.7, 9.57, 7.5], "Al29": [5.57, 6.97, 0.08], "Al41": [7.7, 11.09, 3.42], "Al42": [3.14, 0.04, 8.92], "Al43": [9.79, 9.99, 2.14], "Al45": [9.7, 9.29, 10.23], "Al46": [3.04, 8.42, 5.4], "Al47": [1.85, 8.35, 10.4], "N49": [0.42, 8.67, 9.21], "N51": [9.36, 8.4, 1.27], "N52": [4.57, 8.08, 1.2], "N62": [3.66, 4.54, 7.87], "O69": [8.05, 10.55, 1.79], "O73": [9.93, 9.92, 6.33], "O81": [7.09, 6.95, 0.98], "O83": [3.61, 7.18, 6.54], "O84": [4.76, 10.92, 9.88], "O92": [3.09, 8.02, 3.72], "O95": [2.28, 3.41, 3.88], "O96": [10.53, -0.15, 0.43], "O98": [0.45, 8.09, 4.3], "O100": [2.55, 10.02, 10.6], "O103": [9.36, 10.37, 3.83], "O104": [3.31, 1.83, 9.11], "O105": [0.56, 1.26, 4.81], "O107": [5.29, 5.52, 2.26], "O109": [0.94, 7.83, 6.92], "O111": [3.73, 0.3, 1.86], "O112": [1.65, 1.71, 0.83], "N113": [5.85, -1.73, 1.48]}}, {"charge": "−2", "unpaired_electrons": 1, "carriers": "on or beside the defect", "lowest_of_the_charges_tried_at_fermi_levels": "above 2.14 eV and below 2.56 eV", "formation_energy_in_hse06_ev": 7.64, "formation_energy_in_r2scan_ev": 6.01, "correction_included_in_hse06_ev": 0.6, "bonds_of_the_added_N": "Al at 1.90, Al at 1.95, Al at 2.02 Å", "N_atoms_that_moved_over_1.2_angstrom_and_may_have_moved_the_defect": 1, "atoms_with_most_spin": [{"atom": "N113", "spin": 0.87}], "other_minima": [{"uncorrected_energy_over_this_in_hse06_ev": 2.76, "unpaired_electrons": 1, "carriers": "some spread over the cell"}], "unpaired_electrons_tried_in_either_method": [1], "starts": {"HSE06": 2, "r²SCAN": 23}, "largest_force_ev_per_angstrom": 0.013, "relaxed_positions_of_atoms_that_moved_over_0.15_angstrom": {"Al8": [8.13, 2.49, 11.26], "Al14": [4.89, 9.88, 1.03], "Al16": [2.11, 0.0, 1.35], "Al41": [7.62, 11.11, 3.29], "Al43": [9.93, 10.23, 2.02], "N51": [9.4, 8.58, 1.25], "O69": [6.52, 9.86, 1.73], "O71": [8.24, 1.87, 4.15], "O96": [10.76, -0.21, 0.29], "O103": [9.24, 10.26, 3.66], "N113": [8.66, 0.84, 1.63]}}, {"charge": "−3", "unpaired_electrons": 0, "lowest_of_the_charges_tried_at_fermi_levels": "above 2.56 eV", "formation_energy_in_hse06_ev": 10.2, "formation_energy_in_r2scan_ev": 7.98, "correction_included_in_hse06_ev": 1.48, "bonds_of_the_added_N": "Al at 1.85, Al at 1.92, Al at 2.04, Al at 2.08 Å", "N_atoms_that_moved_over_1.2_angstrom_and_may_have_moved_the_defect": 1, "unpaired_electrons_tried_in_either_method": [0], "starts": {"HSE06": 2, "r²SCAN": 9}, "largest_force_ev_per_angstrom": 0.014, "relaxed_positions_of_atoms_that_moved_over_0.15_angstrom": {"Al8": [8.12, 2.46, 11.3], "Al12": [-0.16, 1.55, 10.8], "Al14": [4.86, 9.88, 0.99], "Al16": [2.07, -0.01, 1.31], "Al20": [0.56, 1.81, 7.95], "Al41": [7.76, 11.19, 3.23], "Al43": [9.95, 10.22, 2.02], "N51": [9.39, 8.58, 1.26], "O66": [9.74, 1.14, 9.01], "O67": [9.86, 5.74, 0.25], "O69": [6.48, 9.86, 1.69], "O71": [8.25, 1.89, 4.17], "O79": [7.77, 4.43, 9.22], "O96": [10.92, -0.33, 0.29], "O100": [2.57, 9.92, 10.55], "O103": [9.25, 10.22, 3.65], "O112": [1.7, 1.69, 0.95], "N113": [8.96, 0.9, 1.5]}}]}